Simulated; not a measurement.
{"formula": "C6H4LiNO3", "space_group": "C2/c", "property": "effective masses", "method": {"name": "r²SCAN+rVV10 without spin–orbit coupling or phonons, as the bare bands' conductivity masses, averaged over each edge's carriers at 300 K", "program": "The DFT code and BoltzTraP2 26.3.1"}, "notes": ["A carrier's mass is the harmonic mean over directions.", "The distance to the next band is the least at one k-point, among the states within 0.1 eV of the edge.", "A density-of-states mass gives the effective density of states at 300 K, and can lie under the conductivity mass where a band isn't parabolic.", "Coordinates of k are in the reciprocal axes of the conventional cell.", "The remaining notes are on the crystal's structure and ground state.", "The gap in r²SCAN+rVV10 is typically 20 to 30% too narrow, by our tests."], "caution": "Some of these results are doubtful; see the notes after them.", "structure": {"cell": {"a": 15.767, "b": 8.467, "c": 10.759, "beta": 123.04}, "sites": [["Li", "8f", 0.052, 0.0649, 0.4436], ["C", "8f", 0.0779, 0.328, 0.9926], ["C", "8f", 0.1191, 0.3803, 0.2341], ["C", "8f", 0.1503, 0.0299, 0.7785], ["C", "8f", 0.1737, 0.3709, 0.0323], ["C", "8f", 0.2155, 0.4234, 0.2769], ["C", "8f", 0.2449, 0.4209, 0.1761], ["O", "8f", 0.0398, 0.2931, 0.4463], ["O", "8f", 0.0867, 0.005, 0.6422], ["O", "8f", 0.1329, 0.0168, 0.8785], ["N", "8f", 0.0509, 0.3342, 0.0924], ["H", "8f", 0.0192, 0.2849, 0.8845], ["H", "8f", 0.0917, 0.3744, 0.3072], ["H", "8f", 0.1932, 0.3635, 0.9505], ["H", "8f", 0.2324, 0.0405, 0.6091]], "relaxed_in": "r²SCAN+rVV10", "starting_structure": "a measured one from the Crystallography Open Database"}, "values": {"electron_mass_mₑ": 3.3, "electron_masses_by_direction_mₑ": {"at 5° from c": 2.0, "at 5° from the normal to the bc plane": 3.2, "along b": 8.6}, "electron_density_of_states_mass_mₑ": 3.2, "effective_density_of_conduction_states_at_300_K_per_cm3": 1.5e+20, "conduction_bottom_at": "Γ", "distance_to_the_next_conduction_band_eV": 0.19, "hole_mass_mₑ": 19, "hole_masses_by_direction_mₑ": {"at 16° from a": 9.4, "along b": 38, "at 16° from the normal to the ab plane": 46}, "hole_density_of_states_mass_mₑ": 14, "effective_density_of_valence_states_at_300_K_per_cm3": 1.4e+21, "valence_top_at": "zone-boundary point k = (1, 0, 0)", "distance_to_the_next_valence_band_eV": 0.0}, "ground_state": {"method": "r²SCAN+rVV10", "program": "dft", "energy_above_hull_meV_per_atom": 313, "magnetic_order": "none"}, "notes_on_the_results": {"on_the_method": {"known_error": "We have no test on bands as narrow as its electrons' and holes', whose masses depend strongly on the functional, and whose real carriers often hop as small polarons."}}, "run_times": {"this_property": ["r²SCAN+rVV10 single point with band energies, 5 runs (60 atoms, 18 k-points): from 15 s (bands at 32 k-points) to 61 s (bands at 320 k-points) on 16 vCPUs (AMD EPYC), summing to 3.5 min.", "BoltzTraP2, band interpolation and Boltzmann transport (60 atoms, 12 bands, 324 irreducible k-points): 6 s on 4 vCPUs (AMD EPYC).", "Together these used 56 vCPU-minutes."]}}